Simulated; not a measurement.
{"formula": "CsNaMg2P2", "space_group": "P4mm", "property": "band gap", "method": {"name": "HSE06, without phonons or spin–orbit coupling, but for the values that name the coupling", "program": "dft", "known_error": "In our tests on 150 semiconductors to which it gave 1 to 4 eV, HSE06 missed the measured gap by 0.3 eV on average, and was up to about 1 eV too narrow in ionic ones."}, "structure": {"cell": {"a": 4.361, "c": 8.429}, "sites": [["Cs", "1a", 0, 0, 0], ["Na", "1b", 0.5, 0.5, 0.3439], ["Mg", "2c", 0.5, 0, 0.618], ["P", "1a", 0, 0, 0.4385], ["P", "1b", 0.5, 0.5, 0.7788]], "relaxed_in": "r²SCAN+rVV10", "starting_structure": "a calculated one from the Open Quantum Materials Database"}, "values": {"band_gap_eV": 1.82, "gap_type": "indirect", "valence_top_at": "Z", "conduction_bottom_at": "Γ", "least_direct_gap_eV": 1.89, "least_direct_gap_at": "Γ", "band_gap_with_spin_orbit_eV": 1.79}, "ground_state": {"method": "r²SCAN+rVV10", "program": "dft", "energy_above_hull_meV_per_atom": 46, "band_gap_eV": 1.52, "magnetic_order": "none"}, "notes_on_the_results": {"notes": ["The gap with spin–orbit coupling is HSE06's, less the 0.03 eV that the coupling takes from the gap in r²SCAN on this structure."]}, "run_times": {"this_property": ["HSE06 single point with band energies (6 atoms, 64 k-points, bands at 1 k-point): 9 s on 16 vCPUs (Intel Xeon).", "r²SCAN single point, 2 runs (6 atoms): 8 s (64 k-points) and 10 s (216 k-points) on 4 vCPUs (Intel Xeon).", "r²SCAN single point with band energies, 2 runs (6 atoms, 64 k-points): 7 s (bands at 12 k-points) and 21 s (bands at 64 k-points) on 4 vCPUs (Intel Xeon).", "r²SCAN+SOC single point with band energies (6 atoms, 64 k-points, with a search for the band edges over many further k-points): 16 s on 16 vCPUs (Intel Xeon).", "Together these used 9.7 vCPU-minutes.", "Of these, the runs added for a study of the band edges with spin–orbit coupling (methods run: r²SCAN, r²SCAN+SOC) used 7.3 vCPU-minutes.", "A calculation may also rest on runs that weren't added for it."]}}